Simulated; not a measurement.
{"formula": "Rb2NaTlP2", "space_group": "Ibam", "property": "refractive index and optical absorption", "method": {"name": "r²SCAN+rVV10 by independent particles, moved to HSE06's gap, without excitons, local fields, phonons or spin–orbit coupling", "program": "dft", "known_error": "In our tests on 54 crystals with direct gaps over 1.2 eV, it missed the refractive index measured below the gap by 3% on average, while Abbe numbers were about a quarter too high, and absorption near the edge was often only half the measured."}, "notes": ["If p, d or f levels of Tl form a band edge, spin–orbit coupling mixes them, which can shrink the spread between polarisations.", "The onsets share the error of HSE06's gap. In our tests on 150 semiconductors to which it gave 1 to 4 eV, HSE06 missed the measured gap by 0.3 eV on average, and was up to about 1 eV too narrow in ionic ones.", "The remaining notes are on the crystal's structure and ground state.", "Without spin–orbit coupling, a narrow gap in r²SCAN+rVV10 of a compound of Sb, Te, Hg or Tl can be too wide as well as too narrow."], "values": {"refractive_index_at_long_wavelengths": 2.74, "electronic_permittivity": 7.51, "refractive_index_at_589_nm": 3.37, "refractive_index_at_589_nm_by_polarisation": {"along a": 3.34, "along b": 3.18, "along c": 3.6}, "birefringence_at_long_wavelengths": 0.214, "birefringence_at_589_nm": 0.42, "abbe_number": null, "onset_of_direct_absorption_at_1_per_μm_eV": 1.51, "onset_above_band_gap_eV": 0.21, "onset_of_direct_absorption_at_10_per_μm_eV": 1.97, "direct_absorption_at_589_nm_per_μm": 12, "efficiency_of_an_ideal_solar_cell_0.5_μm_thick_by_direct_absorption_percent": 27.5}, "structure": {"cell": {"a": 6.708, "b": 15.465, "c": 6.791}, "sites": [["Rb", "8j", 0.2379, 0.1748, 0], ["Na", "4a", 0, 0, 0.25], ["Tl", "4b", 0.5, 0, 0.25], ["P", "8j", 0.2224, 0.4029, 0]], "relaxed_in": "r²SCAN+rVV10", "starting_structure": "a calculated one from the Alexandria database"}, "ground_state": {"method": "r²SCAN+rVV10", "program": "dft", "energy_above_hull_meV_per_atom": 15, "magnetic_order": "none"}, "notes_on_the_results": {"notes": ["Every transition is moved up by 0.33 eV, which makes the least direct gap 1.37 eV, as in HSE06. The band gap in HSE06 is 1.30 eV, and without phonons nothing is absorbed between the two.", "The transition across r²SCAN+rVV10's least direct gap, at Γ, is allowed: its Kane energy 2|p|²/m is 1.76 eV, as a mean over polarisations (5.3 along a, 0.00 along b and 0.00 along c).", "Some polarisation reaches 1 per μm at 1.39 eV, and at 1.67 eV all of them do, a spread of 0.28 eV. By axis, it is first reached at 1.39 eV along a, 1.67 eV along b and 1.57 eV along c.", "Up to 8 eV, the mean ε₂, smoothed by 0.1 eV, has peaks of 8.1 at 2.6 eV, 8.5 at 3.5 eV and 9.5 at 4.4 eV.", "Light of 589 nm lies above the direct gap, so the index there is the real part of a complex one, which we haven't tested and which can change fast with the wavelength. The mean index doesn't rise from 656 nm to 486, where it is 3.42 and 3.40, so it has no Abbe number.", "Sunlight (AM1.5G) offers 35.8 mA/cm² above the band gap of 1.30 eV, of which a film 500 nm thick on a mirror, with no reflection at its front, absorbs 29.8 by direct transitions. With only the radiative loss of a perfect absorber with that gap, a film's efficiency would be 27.5%."]}, "run_times": {"this_property": ["HSE06 single point with band energies (12 atoms, 48 k-points, bands at 5 k-points): 26 s on 16 vCPUs (Intel Xeon).", "r²SCAN+rVV10 single point with independent-particle optics (12 atoms, 120 k-points, 60-point k-mesh for the optics, 113 bands, k·p interpolation between the k-points): 93 s on 4 vCPUs (Intel Xeon).", "r²SCAN+rVV10 single point with independent-particle optics (12 atoms, 120 k-points, 1 k-point for the optics, 20 empty bands): 55 s on 4 vCPUs (Intel Xeon).", "Together these used 17 vCPU-minutes."]}}